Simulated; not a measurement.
{"formula": "CuInO2", "space_group": "R-3m", "property": "point defect", "of": {"defect": "Cl on O's site"}, "method": {"name": "HSE06 supercell at one k-point, with the atoms held where r²SCAN left them after a search in PBEsol, and corrected for its size", "program": "VASP 6.6.1, with our DFT code for the band gap and the permittivities, and pydefect 0.10.1 for the correction", "known_error": "Twenty donors' levels were 0.13 eV from measured ones on average, but the eight deeper than 0.1 eV were 0.3 off and the worst 1.2."}, "notes": ["Charges from +1 to −1 were calculated, in a supercell of 64 atoms whose images lie 9.6 Å apart. There, at one mean-value k-point, away from Γ, VASP relaxed nine defect structures with PBEsol, and then, with r²SCAN, the best at each charge that the defect held. A relaxation stops, often at its first step in the second functional, once it is predicted to gain under 4 meV more in the first or 8 meV in the second, and that gain is counted. One that runs out of steps may have up to 50 meV left. The size correction (after Kumagai and Oba) uses a static permittivity of 6.7 to 9.0 by axis.", "Only the nearest neighbours are listed, so longer bonds may be left out.", "A shallow level's depth isn't the hybrid's own, since the model takes its mass and permittivity from the study in r²SCAN.", "The remaining notes are on the crystal's structure and ground state.", "r²SCAN binds monovalent Cu in oxides too weakly against divalent Cu and the metal, by about 0.1 eV for each Cu atom in our test against measurement. So it makes Cu₂O unstable against CuO and Cu, though the real one is stable.", "r²SCAN puts Cu's and Ag's filled d levels too high, so such a compound's gap is typically 0.8 to 1.5 eV too narrow, and can close."], "caution": "Some of these results are doubtful; see the notes after them.", "values": {"host_band_gap_eV": 1.69, "stable_charges": [1, 0], "transition_levels": [{"charges": "+1/0", "above_valence_band_eV": 1.59, "below_conduction_band_eV": 0.1, "kind": "shallow donor"}]}, "structure": {"cell": {"a": 3.307, "c": 17.318}, "sites": [["Cu", "3a", 0, 0, 0], ["In", "3b", 0, 0, 0.5], ["O", "6c", 0, 0, 0.1056]], "relaxed_in": "r²SCAN", "starting_structure": "a measured one from the Crystallography Open Database"}, "ground_state": {"method": "r²SCAN", "program": "our DFT code", "energy_above_hull_meV_per_atom": 21, "magnetic_order": "none"}, "notes_on_the_results": {"notes": ["VASP then ran HSE06 on three of the defect's structures and on the perfect cell, with the atoms held. Those are the states that were stable in r²SCAN or might become so, and the hybrid hasn't tested any other charge. The valence-band top is the perfect cell's highest level, moved by r²SCAN's step from its k-point to the true top, and the gap of 1.7 eV is HSE06's by our DFT code.", "As the Fermi level rises through the gap, the defect's charge goes from +1 to 0. (+1/0) is shallow: no deeper state of its electron was found, and a hydrogen-like model with a calculated band mass of 0.5 free-electron masses binds it by roughly 0.1 eV. No negative state was found to be stable in the gap (though the crossing (+1/−1) lies only 0.38 eV inside the conduction band).", "Counting from the valence-band top, the study from r²SCAN's energies, in the same gap, has (+1/0) shallow, about 0.1 eV from the conduction-band bottom by a hydrogen-like model.", "At a charge of +1, it has 1 Cu at 1.98 Å, where O had 1 Cu at 1.83 Å and 3 In at 2.18 Å (of which 3 In are now 2.56 Å away).", "In HSE06 some of the charge is in a band at a charge of 0, so that state is left out.", "At a charge of −1 the extra electrons spread widely from each of the search's usual starting structures that settled in PBEsol, whose conduction band lies too low. So four distorted starting structures were relaxed again at a k-point where that band lies 0.73 eV higher. The lowest structure that kept those electrons localised was relaxed in r²SCAN at the usual k-point, and kept them there too.", "These further numbers aren't settled. A state at a charge of 0 isn't counted, since some of the charge is in a band. If it is counted, then by HSE06's own states, at +1, 0 and −1, (+1/0) lies 0.04 eV below the conduction-band bottom. The energy of so spread an electron depends on the cell. At its one k-point, the perfect crystal's lowest empty level lies 0.63 eV above the conduction-band bottom, and the electron gains up to 0.15 eV by exchange with itself."]}, "run_times": {"this_property": ["Our DFT code, r²SCAN single point (4 atoms, 196 k-points): 5 s on 4 vCPUs (AMD EPYC).", "Our DFT code, HSE06 single point with band energies (4 atoms, 256 k-points, bands at 2 k-points): 20 s on 16 vCPUs (AMD EPYC).", "Our DFT code, r²SCAN single point with band energies (4 atoms, 432 k-points, bands at 4 k-points): 5 s on 4 vCPUs (AMD EPYC).", "Our DFT code, r²SCAN DFPT Γ-point phonons, permittivity and Born charges with their ground state (4 atoms, 500 k-points, further k-points of its own for the field's response): 23 s on 16 vCPUs (AMD EPYC).", "pydefect, finite-size charge corrections, 11 runs: 2 s each on 4 vCPUs (AMD EPYC), summing to 22 s.", "Its runs, timed or not, include those on the perfect crystal, and the semilocal search for the defect's structures."]}}